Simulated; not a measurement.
{"formula": "Rb3CuO2", "space_group": "P2_1/c", "property": "Seebeck coefficient against doping and temperature", "of": {"carriers": "electrons"}, "method": {"name": "Boltzmann equation at a constant relaxation time, on HSE06's bands with spin–orbit coupling, as our own script fitted them to its levels and r²SCAN's", "program": "The DFT code and BoltzTraP2 26.3.1", "known_error": "In our only tests with gaps over 1 eV in r²SCAN, on three oxides and TiCoSb, whose gaps reach 2.2 eV, it fell short of all 14 measured coefficients, typically by a third. Our checks add no k-points between the lines that a note describes, so a value can occasionally be off by several times what they show, above all where many bands cross near an edge, as in a supercell."}, "notes": ["Each mass is that of one parabolic band with as many electrons and the same conductivity or Seebeck coefficient.", "The values without an axis are for grains of all orientations side by side. In so low a symmetry the axes are the conductivity's principal ones, which are found anew at each doping and temperature.", "While one sign of carrier conducts, the coefficient depends on how the relaxation time changes with energy, and not on its length. The second set of values has scattering in proportion to the density of states, which in doped crystals missed measurements by more, nearly always falling short, and sometimes had the wrong sign.", "The highest power factor is sought among the dopings of 10¹⁷ to 10²¹ per cm³ that give the coefficient the carriers' own sign, and leave the Fermi level within 0.5 eV of the gap.", "Doping only moves the Fermi level in the static crystal's bands, which is crude at 10²¹ per cm³. Phonon drag and polarons are left out, and whether the crystal can be so doped or so heated isn't calculated.", "The remaining notes are on the crystal's structure and ground state.", "r²SCAN puts Cu's and Ag's filled d levels too high, so such a compound's gap is typically 0.8 to 1.5 eV too narrow, and can close."], "structure": {"cell": {"a": 6.723, "b": 9.668, "c": 9.404, "beta": 111.98}, "sites": [["Rb", "4e", 0.2368, 0.0228, 0.3749], ["Rb", "4e", 0.2542, 0.0338, 0.9954], ["Rb", "4e", 0.2579, 0.7084, 0.1872], ["Cu", "4e", 0.2093, 0.1796, 0.673], ["O", "4e", 0.0079, 0.699, 0.3786], ["O", "4e", 0.4311, 0.0619, 0.7224]], "relaxed_in": "r²SCAN", "starting_structure": "a measured one from the Crystallography Open Database"}, "values": {"net_doping_per_cm3": [1e+18, 1e+19, 1e+20, 1e+21], "seebeck_coefficient_microvolt_per_K": {"300 K": [-449, -255, -92, -21], "600 K": [-539, -342, -160, -40], "900 K": [-593, -395, -206, -59]}, "seebeck_coefficient_with_scattering_by_density_of_states_microvolt_per_K": {"300 K": [-404, -213, -62, -5], "600 K": [-491, -295, -117, -11], "900 K": [-542, -344, -158, -18]}, "seebeck_coefficient_by_axis_microvolt_per_K": {"best conducting": {"300 K": [-448, -254, -91, -27], "600 K": [-538, -341, -158, null], "900 K": [-591, -393, -204, null]}, "second": {"300 K": [null, null, -94, -18], "600 K": [-542, -345, -162, -37], "900 K": [-597, -399, -210, -55]}, "third": {"300 K": [null, null, -92, -16], "600 K": [-538, -341, -158, -32], "900 K": [-590, -393, -203, -49]}}, "conductivity_over_relaxation_time_1e18_per_ohm_m_s": {"300 K": [0.039, 0.39, 3.8, 32], "600 K": [0.038, 0.38, 3.7, 31], "900 K": [0.037, 0.37, 3.6, 29]}, "conductivity_over_relaxation_time_by_axis_1e18_per_ohm_m_s": {"best conducting": {"300 K": [0.046, 0.45, 4.4, 37], "600 K": [0.044, 0.43, 4.2, 36], "900 K": [0.042, 0.41, 4.0, 35]}, "second": {"300 K": [null, null, 4.1, 35], "600 K": [0.041, 0.41, 4.0, 34], "900 K": [0.04, 0.4, 3.9, 32]}, "third": {"300 K": [null, null, 3.1, 24], "600 K": [0.03, 0.3, 2.9, 23], "900 K": [0.029, 0.29, 2.8, 22]}}, "fermi_level_above_the_conduction_band_bottom_eV": {"300 K": [-0.07, 0.0, 0.1, 0.46], "600 K": [-0.19, -0.07, 0.08, 0.45], "900 K": [-0.34, -0.16, 0.05, 0.44]}, "conductivity_mass_in_electron_masses": {"300 K": [0.71, 0.72, 0.74, 0.88], "600 K": [0.74, 0.74, 0.76, 0.91], "900 K": [0.77, 0.77, 0.78, 0.96]}, "seebeck_mass_in_electron_masses": {"300 K": [0.71, 0.71, 0.71, 0.69], "600 K": [0.71, 0.71, 0.72, 0.68], "900 K": [0.72, 0.72, 0.73, 0.66]}, "highest_power_factor_over_relaxation_time_1e10_W_per_m_K2_s": {"300 K": 3.5, "600 K": 9.7, "900 K": 17}, "doping_at_that_power_factor_per_cm3": {"300 K": 5e+19, "600 K": 2e+20, "900 K": 2e+20}, "seebeck_coefficient_at_that_power_factor_microvolt_per_K": {"300 K": -136, "600 K": -132, "900 K": -142}, "gap_of_these_bands_eV": 3.05}, "ground_state": {"method": "r²SCAN", "program": "dft", "energy_above_hull_meV_per_atom": 0, "magnetic_order": "none"}, "notes_on_the_results": {"notes": ["The bands are r²SCAN's, corrected by a fit to HSE06's own levels at 34 k-points. Near the edges the fit misses a point that is left out of it by about 4 meV, on average.", "The bands have a gap of 3.05 eV, against a gap of 1.87 eV in r²SCAN with spin–orbit coupling.", "Within 0.3 eV of their bottom, the conduction bands have minima at Γ (one valley).", "The sums count the calculated bands' states within 1.2 eV of the band edges, with BoltzTraP2's limit on the Fermi function's argument (fd._FD_XMAX) set to 60. For the second set, our script finds the mean squared velocity at each energy in bins of 0.005 meV, on up to eight randomly shifted k-meshes.", "BoltzTraP2 interpolated the bands from 335 k-points that symmetry leaves distinct, and misses further points near the edges by about 1 meV. The crystal's lattice planes lie up to 9.7 Å apart, so each k-point near a band edge was put on a line of 12 across the zone, at right angles to those planes. As a check, the sums were repeated with lines of half as many, and with a Fourier series that is smoother from one line to the next, each time with other random shifts. That changes the given tables of Seebeck coefficients and conductivities by 5% or less, with a coefficient's size taken as at least 86 μV/K and at most 500. Any that it changes by over 5%, or doesn't give, is null, as is an axis's coefficient wherever its conductivity is. So is any mass or power factor that rests on one, or itself changes by over 10%, or whose best doping isn't settled."]}, "run_times": {"this_property": ["r²SCAN+SOC single point with band energies, 6 runs (24 atoms, 20 k-points): from 18 s (bands at 18 k-points) to 1.8 min (bands at 28 k-points) on 16 vCPUs, summing to 5.9 min.", "Gaussian-process model of a hybrid's correction to the bands, 3 runs: 1 s each on 4 vCPUs (AMD EPYC), summing to 3 s.", "HSE06+SOC single point with band energies, 4 runs (24 atoms, 6 k-points, light settings): from 1.9 min (bands at 6 k-points) to 2.8 min (bands at 9 k-points) on 32 vCPUs (Intel Xeon), summing to 9.6 min.", "r²SCAN+SOC single point with band energies, 4 runs (24 atoms, 20 k-points, bands at 59 k-points): 1.7 to 4.9 min each on 16 vCPUs (Intel Xeon), summing to 14 min.", "BoltzTraP2, band interpolation and Boltzmann transport, 3 runs (24 atoms, 18 bands): from 12 s (335 irreducible k-points) to 21 s (212 irreducible k-points) on 4 vCPUs (AMD EPYC), summing to 51 s.", "BoltzTraP2, band interpolation and search for valleys (24 atoms, 18 bands, 105 irreducible k-points): 3 s on 4 vCPUs (AMD EPYC).", "Together these used 11 vCPU-hours."]}}